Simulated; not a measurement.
{"formula": "YAgSn3", "space_group": "Pbcm", "property": "relaxed structure and formation energy", "method": {"name": "r²SCAN", "program": "dft", "known_error": "On alloys and other crystals with few anions or none in our tests, it missed measured formation enthalpies by 0.05 eV per atom and volumes by 1.5% on average. Its competing phases and elements may have used any of our builds. Put on one zero, their energies agreed within 0.13 meV per atom in nine of ten, but about one magnetic run in fifty ended in another state."}, "notes": ["The values with spin–orbit coupling rest on a further run, with no atom moved. All the others leave it out.", "The hull is built from a list of measured and predicted phases of these elements, in the same method. Most of those were relaxed by a learned potential and then loosely by DFT, which in a few left the potential's cell as it was.", "In our tests the cohesive energies of 22 transition metals missed by 0.4 eV per atom on average, and a compound carries its elements' errors in proportion.", "The states at the Fermi level are averaged over about 0.1 eV.", "A label such as Sn1 counts that element's sites, in the structure's order.", "The formation energy is relative to hcp Y (ferromagnetic in r²SCAN, unlike the real metal; the moments lower that metal by about 40 meV per Y atom), fcc Ag and grey Sn.", "Our list of phases has no other structure of this formula, so none was compared.", "r²SCAN puts grey tin, the reference for Sn, about 0.1 eV per atom too far below white tin, the metal (against the real difference in Mehl et al., arXiv:2010.07168). So a metal's formation energy can be about 0.1 eV too high for each Sn atom, as our fit to measured intermetallics also finds, with a wide scatter. That changes its energy above the hull only where elemental Sn is a competing phase."], "values": {"formation_energy_eV_per_atom": -0.318, "energy_above_hull_meV_per_atom": 82, "cohesive_energy_eV_per_atom": 3.67, "band_gap_eV": 0.0, "states_at_fermi_level_per_eV_per_atom": 0.43, "unenhanced_sommerfeld_coefficient_mJ_per_K2_per_mol_of_atoms": 1.0, "density_g_per_cm3": 7.48, "volume_Å3_per_atom": 24.53, "magnetic_order": "none", "formation_energy_with_spin_orbit_eV_per_atom": -0.318, "band_gap_with_spin_orbit_eV": 0.0, "states_at_fermi_level_with_spin_orbit_per_eV_per_atom": 0.43, "dimensions_of_bonding": 3, "is_polar": false, "nearest_neighbours_Å": {"Ag–Sn": 2.9, "Sn–Sn": 3.07, "Y–Sn": 3.15}, "neighbours": {"Y": "9 Sn at 3.15 to 3.31 Å and 2 Ag at 3.34 Å", "Ag": "6 Sn (2 at 2.90, 2 at 2.91 and 2 at 2.95 Å), 2 Ag at 3.07 Å and 2 Y at 3.34 Å", "Sn1": "4 Sn (2 at 3.07 and 2 at 3.10 Å) and 4 Y (2 at 3.27 and 2 at 3.31 Å)", "Sn2": "2 Ag at 2.91 Å, 1 Sn at 3.13 Å and 4 Y (3 at 3.15 and 1 at 3.20 Å)", "Sn3": "4 Ag (2 at 2.90 and 2 at 2.95 Å), 5 Sn (1 at 3.13, 2 at 3.31 and 2 at 3.64 Å) and 1 Y at 3.18 Å"}, "lowest_mixture_of_other_formulas": [{"formula": "YAgSn", "space_group": "P6_3mc", "share_of_atoms": 0.6, "formation_energy_eV_per_atom": -0.666, "structure_is_from": "the Materials Project"}, {"formula": "Sn", "share_of_atoms": 0.4}], "energy_above_that_mixture_meV_per_atom": 82}, "structure": {"cell": {"a": 12.9, "b": 6.195, "c": 6.14}, "sites": [["Y", "4d", 0.1913, 0.0085, 0.25], ["Ag", "4c", 0.39, 0.25, 0], ["Sn", "4c", 0.9994, 0.25, 0], ["Sn", "4d", 0.2453, 0.5125, 0.25], ["Sn", "4d", 0.4258, 0.8496, 0.25]], "relaxed_in": "r²SCAN", "before_relaxation": {"source": "a calculated one from the Alexandria database", "space_group": "Pbcm", "cell": {"a": 12.833, "b": 6.236, "c": 6.208}, "sites": [["Y", "4d", 0.191, 0.0078, 0.25], ["Ag", "4c", 0.3875, 0.25, 0], ["Sn", "4c", 0.999, 0.25, 0], ["Sn", "4d", 0.2385, 0.511, 0.25], ["Sn", "4d", 0.4249, 0.849, 0.25]]}}, "notes_on_the_results": {"notes": ["DFT reaches this structure both by itself and after a learned potential has taken the relaxation's first steps. No distortion of lower symmetry was looked for, except any that an order of spins or orbitals brings, so the crystal may be unstable against one.", "No lower state came from starting with parallel or opposed spins."]}, "run_times": {"relaxation_and_ground_state": ["The learned potential PET-MAD, first guess at the structure, which DFT may not use (20 atoms): 13 s on 4 vCPUs (AMD EPYC).", "r²SCAN single point, 3 runs (20 atoms): from 29 s to 39 s (both of those: 18 k-points, spin-polarised) on 4 vCPUs (Intel Xeon), summing to 1.8 min.", "r²SCAN single point, 9 runs: from 18 s (20 atoms, 64 k-points, spin-polarised, light settings) to 67 s (40 atoms, 32 k-points, spin-polarised, light settings) on 16 vCPUs (Intel Xeon), summing to 4.8 min.", "r²SCAN relaxation, 3 runs (20 atoms, 5 steps): from 19 s (36 k-points) to 56 s (180 k-points) on 16 vCPUs (Intel Xeon), summing to 1.9 min.", "r²SCAN single point with band energies (20 atoms, 100 k-points, bands at 110 k-points): 44 s on 16 vCPUs (Intel Xeon).", "r²SCAN single point with density of states (20 atoms, 75 k-points, 600-point k-mesh for the density of states): 28 s on 16 vCPUs (Intel Xeon).", "r²SCAN+SOC single point with density of states (20 atoms, 75 k-points, 600-point k-mesh for the density of states): 4.6 min on 16 vCPUs (Intel Xeon).", "Together these used 3.4 vCPU-hours."]}}